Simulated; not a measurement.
{"material": "YAg on α-Ga₂O₃(0001)", "family": "contacts to zinc oxide and gallium oxide", "design": {"semiconductor": "alpha-Ga2O3", "face": "(0001)", "contact": "YAg"}, "name": "YAg on α-Ga₂O₃(0001)", "semiconductor": "alpha-Ga2O3", "semiconductor_face": "(0001)", "contact": "YAg", "contact_structure": "relaxed from COD 1509564", "contact_space_group": "Pm-3m", "spin": "none, so any magnetic order is left out", "terminating_element": null, "segregated_element": null, "method": "Periodic cells of alternating semiconductor and contact, each with two interfaces and its own orientation of the contact, which takes the strain. The learned potential PET-MAD chose each cell's endings and arrangement. Our DFT code then relaxed all but the semiconductor's middle in r²SCAN (PAW, 480 eV). A barrier joins r²SCAN's Fermi level to the bulk's HSE06 band edges through the electrostatic potential in that middle, with spin–orbit coupling in the valence edge. It and the interface energy are means of the cell's two interfaces. The interface energy is against the bulk semiconductor and the strained contact, whose strain energy is the learned potential's, at the chemical potentials given, which are in the middle of any range that is left free, and against the pure element for any added atoms. That with no reservoir has each cell at the potentials that favour it least, of those that the two crystals allow. A relaxation has settled once its forces are under 0.12 eV/Å and the next step promises under 0.03 eV, or once they are under 0.35 eV/Å and two steps have gained under 0.03 eV.", "check_against_measurements": {"summary": "This method failed its comparison with measurements on such contacts. Against published electron barriers of 28 contacts on ZnO and β-Ga₂O₃, it was 0.57 eV off (root mean square), and 0.28 eV too low on average. The difference between two contacts was 0.75 eV off, which is worse than the 0.25 eV of predicting none, as it makes barriers vary with the metal far more than measured ones do. Compounds and interface energies are unchecked. That comparison came before the search was made to favour stoichiometric faces, and a rerun of most of its cases was still worse than predicting none. The calculated gaps of ZnO and β-Ga₂O₃ are only 2.50 and 4.19 eV, against a measured 3.35 (as quoted in Allen's thesis, University of Canterbury, 2008) and 4.88 (as quoted by Mock et al., Physical Review B 96, 245205, 2017), so hole barriers are probably too low. So these values are this method's, and aren't known to be a real contact's.", "properties": {}}, "notes": ["every interface is clean and at 0 K; the search lets the outer 3 to 4 Å of each crystal mix, which for a reactive metal can take up most or all of the contact, as that may be only 11 Å thick", "the search is short and can miss the lowest arrangement, and the barriers have no image lowering or band bending", "the k-mesh is shifted to leave out the zone's centre, so states at a band's very edge aren't sampled; a negative barrier means that the Fermi level lies in the band, and its size is rough", "VASP supplied the band edges' small steps from the k-mesh to the true extrema, and the spin–orbit shift", "in choosing the cells, any more or less O than a stoichiometric face has was priced at whichever end of the semiconductor's range of chemical potentials favours it least"], "caution": "Some of these results are doubtful; see the notes after them.", "electron_barrier_eV": -0.2, "hole_barrier_eV": 4.82, "hse06_band_gap_eV": 4.62, "interface_energy_J_per_m2": -5.08, "interface_energy_with_no_reservoir_J_per_m2": -2.42, "values_are": "means over the cells", "cells_without_a_result": 0, "barrier_standard_error_eV": 0.32, "barrier_standard_error_is": "from the difference between a cell's two interfaces", "chemical_potentials_against_the_elements_eV": {"Ga": -2.59, "O": -1.72, "Y": -0.34, "Ag": -0.34}, "cells": [{"contact_face": "(111)", "contact_strains_percent": [-2.7, -2.7], "area_angstrom2": 43.0, "formula": "Ag12Ga36O60Y16", "electron_barrier_eV": 0.24, "hole_barrier_eV": 4.39, "interface_energy_J_per_m2": -4.87, "rough_electron_barriers_at_the_semiconductors_upper_and_lower_faces_from_the_field_in_its_middle_eV": [0.03, 0.44], "depth_of_the_deepest_atom_whose_bonding_differs_from_the_bulks_angstrom": 3.8, "k_mesh": [6, 4, 1], "largest_force_eV_per_angstrom": 0.085, "relaxation_settled": true, "thickest_mixed_layer_angstrom": 3.4, "contact_atoms": 28, "contact_atoms_over_3.6_angstrom_from_the_semiconductors": 13, "structure_from_the_learned_potential": {"lattice_angstrom": [[4.984, 0.0, 0.0], [0.0, 8.633, 0.0], [0.953, -3.288, 38.16]], "species": ["Ag", "Ag", "Y", "Y", "Ag", "Ga", "Ag", "O", "O", "Y", "Ga", "O", "Y", "O", "O", "Y", "Ga", "Ga", "O", "O", "O", "O", "O", "O", "Ga", "Ga", "Ga", "Ga", "O", "O", "O", "O", "O", "O", "Ga", "Ga", "Ga", "Ga", "O", "O", "O", "O", "O", "O", "Ga", "Ga", "Ga", "Ga", "O", "O", "O", "O", "O", "O", "Ga", "Ga", "Ga", "Ga", "O", "O", "O", "O", "O", "O", "Ga", "Ga", "Ga", "Ga", "O", "O", "O", "O", "O", "O", "Ga", "Ga", "Ga", "Ga", "O", "O", "O", "O", "O", "O", "Ga", "Ga", "Ga", "Ga", "O", "O", "O", "O", "O", "O", "Ga", "Ga", "Ga", "Ga", "O", "O", "O", "O", "Y", "Y", "Y", "O", "O", "O", "Y", "Ag", "Y", "Ag", "Ag", "Ag", "Y", "Y", "Ag", "Ag", "Y", "Y", "Ag", "Ag", "Y", "Y"], "cartesian_positions_angstrom": [[4.913, 0.842, -16.981], [2.418, 5.431, -16.639], [2.377, 2.537, -15.268], [4.918, 6.621, -15.259], [2.442, 8.222, -14.871], [4.8, 0.865, -14.358], [4.879, 3.514, -14.178], [2.376, 3.451, -13.356], [4.857, 5.722, -13.235], [2.433, 5.627, -13.092], [1.574, 0.251, -12.368], [1.629, 7.167, -11.457], [2.753, 2.792, -11.244], [2.848, 4.932, -11.16], [0.098, 3.22, -11.122], [0.009, 5.514, -10.765], [2.348, 7.291, -9.673], [0.104, 2.815, -9.285], [4.156, 7.164, -9.347], [1.902, 2.906, -9.037], [3.986, 1.402, -9.094], [1.603, 0.193, -9.031], [1.491, 5.782, -8.933], [4.272, 4.441, -8.822], [4.907, 8.584, -8.219], [2.535, 4.403, -8.028], [2.484, 1.439, -7.708], [0.05, 5.727, -7.5], [0.743, 1.372, -6.835], [3.453, 8.619, -6.84], [3.259, 2.99, -6.742], [0.737, 7.336, -6.786], [3.279, 5.692, -6.74], [1.011, 4.308, -6.692], [-0.009, 2.852, -5.877], [2.49, 7.228, -5.891], [4.98, 0.007, -5.351], [2.486, 4.299, -5.253], [1.734, 8.519, -4.54], [4.223, 1.552, -4.513], [1.504, 2.866, -4.481], [4.229, 4.19, -4.496], [1.731, 5.894, -4.506], [4.009, 7.206, -4.511], [2.492, 1.439, -3.657], [0.0, 5.755, -3.657], [0.0, 2.878, -3.064], [2.492, 7.194, -3.064], [0.757, 4.445, -2.24], [3.249, 2.75, -2.24], [0.979, 1.439, -2.24], [3.249, 0.128, -2.24], [0.757, 7.066, -2.24], [3.471, 5.755, -2.24], [2.492, 4.316, -1.417], [0.0, 0.0, -1.417], [2.492, 1.439, -0.823], [0.0, 5.755, -0.823], [4.228, 1.311, 0.0], [1.736, 3.006, 0.0], [4.005, 4.316, 0.0], [1.736, 5.627, 0.0], [4.228, 7.322, 0.0], [1.513, 8.633, 0.0], [0.0, 2.878, 0.823], [2.492, 7.194, 0.823], [2.492, 4.316, 1.417], [4.984, 8.633, 1.417], [3.249, 5.884, 2.24], [0.757, 4.188, 2.24], [3.471, 2.878, 2.24], [0.757, 1.567, 2.24], [3.249, 8.505, 2.24], [0.979, 7.194, 2.24], [0.0, 5.755, 3.064], [2.492, 1.439, 3.064], [0.0, 2.878, 3.657], [2.492, 7.194, 3.657], [1.727, 2.754, 4.548], [4.258, 4.44, 4.552], [1.56, 5.733, 4.53], [4.223, 7.028, 4.492], [1.704, 0.141, 4.503], [4.034, 1.456, 4.493], [2.522, 4.298, 5.317], [4.965, 8.6, 5.352], [0.039, 5.734, 5.891], [2.524, 1.47, 5.866], [3.491, 0.056, 6.602], [0.752, 7.281, 6.682], [3.334, 3.016, 6.761], [1.062, 4.361, 6.849], [3.36, 5.658, 6.924], [0.852, 1.342, 6.94], [2.522, 7.304, 7.318], [0.116, 2.924, 7.602], [2.635, 4.257, 8.174], [0.958, 0.132, 8.488], [1.623, 2.809, 9.143], [4.203, 3.616, 9.158], [2.045, 5.597, 9.419], [4.457, 0.361, 9.555], [3.309, 7.217, 10.184], [3.132, 1.952, 10.459], [0.786, 4.388, 10.65], [2.07, 0.003, 11.175], [2.669, 3.789, 11.67], [4.678, 6.138, 11.652], [0.826, 7.753, 12.7], [0.748, 2.354, 13.428], [3.448, 4.795, 13.365], [3.404, 0.669, 13.307], [1.002, 6.071, 15.154], [3.332, 2.311, 15.339], [0.865, 3.364, 16.271], [3.391, 7.864, 15.916], [3.371, 4.959, 16.805], [0.881, 0.54, 17.414], [3.366, 2.015, 18.388], [0.878, 6.303, 18.146], [0.874, 3.38, 19.609], [3.358, 7.781, 19.322], [0.864, 0.504, 20.542], [3.371, 4.916, 20.269]]}, "structure_relaxed_in_r2scan": {"lattice_angstrom": [[4.984, 0.0, 0.0], [0.0, 8.633, 0.0], [1.008, -3.289, 38.114]], "species": ["Ag", "Ag", "Y", "Y", "Ag", "Ga", "Ag", "O", "O", "Y", "Ga", "O", "Y", "O", "O", "Y", "Ga", "Ga", "O", "O", "O", "O", "O", "O", "Ga", "Ga", "Ga", "Ga", "O", "O", "O", "O", "O", "O", "Ga", "Ga", "Ga", "Ga", "O", "O", "O", "O", "O", "O", "Ga", "Ga", "Ga", "Ga", "O", "O", "O", "O", "O", "O", "Ga", "Ga", "Ga", "Ga", "O", "O", "O", "O", "O", "O", "Ga", "Ga", "Ga", "Ga", "O", "O", "O", "O", "O", "O", "Ga", "Ga", "Ga", "Ga", "O", "O", "O", "O", "O", "O", "Ga", "Ga", "Ga", "Ga", "O", "O", "O", "O", "O", "O", "Ga", "Ga", "Ga", "Ga", "O", "O", "O", "O", "Y", "Y", "Y", "O", "O", "O", "Y", "Ag", "Y", "Ag", "Ag", "Ag", "Y", "Y", "Ag", "Ag", "Y", "Y", "Ag", "Ag", "Y", "Y"], "cartesian_positions_angstrom": [[4.865, 0.848, -16.826], [2.385, 5.484, -16.633], [2.381, 2.556, -15.29], [4.882, 6.614, -15.215], [2.383, 8.221, -14.884], [4.731, 0.839, -14.194], [4.879, 3.576, -14.477], [2.344, 3.488, -13.377], [4.824, 5.788, -13.156], [2.411, 5.655, -13.09], [1.545, 0.265, -12.345], [1.618, 7.195, -11.408], [2.776, 2.809, -11.347], [2.834, 4.951, -11.137], [0.083, 3.246, -11.113], [-0.007, 5.513, -10.807], [2.356, 7.266, -9.669], [0.106, 2.813, -9.317], [4.158, 7.127, -9.257], [1.899, 2.87, -9.013], [4.026, 1.386, -9.014], [1.633, 0.144, -8.938], [1.494, 5.768, -8.905], [4.27, 4.422, -8.8], [4.921, 8.566, -8.188], [2.532, 4.385, -8.045], [2.492, 1.429, -7.707], [0.04, 5.723, -7.535], [0.768, 1.348, -6.757], [3.465, 8.62, -6.778], [3.25, 2.984, -6.702], [0.728, 7.311, -6.735], [3.277, 5.672, -6.711], [1.006, 4.311, -6.671], [-0.004, 2.855, -5.884], [2.487, 7.216, -5.894], [4.98, 0.01, -5.347], [2.491, 4.297, -5.272], [1.731, 8.508, -4.502], [4.228, 1.556, -4.48], [1.507, 2.874, -4.452], [4.226, 4.188, -4.471], [1.739, 5.885, -4.477], [4.008, 7.207, -4.48], [2.492, 1.439, -3.657], [0.0, 5.755, -3.657], [0.0, 2.878, -3.064], [2.492, 7.194, -3.064], [0.757, 4.445, -2.24], [3.249, 2.75, -2.24], [0.979, 1.439, -2.24], [3.249, 0.128, -2.24], [0.757, 7.066, -2.24], [3.471, 5.755, -2.24], [2.492, 4.316, -1.417], [0.0, 0.0, -1.417], [2.492, 1.439, -0.823], [0.0, 5.755, -0.823], [4.228, 1.311, 0.0], [1.736, 3.006, 0.0], [4.005, 4.316, 0.0], [1.736, 5.627, 0.0], [4.228, 7.322, 0.0], [1.513, 8.633, 0.0], [0.0, 2.878, 0.823], [2.492, 7.194, 0.823], [2.492, 4.316, 1.417], [4.984, 8.633, 1.417], [3.249, 5.884, 2.24], [0.757, 4.188, 2.24], [3.471, 2.878, 2.24], [0.757, 1.567, 2.24], [3.249, 8.505, 2.24], [0.979, 7.194, 2.24], [0.0, 5.755, 3.064], [2.492, 1.439, 3.064], [0.0, 2.878, 3.657], [2.492, 7.194, 3.657], [1.732, 2.751, 4.522], [4.241, 4.432, 4.519], [1.55, 5.719, 4.487], [4.219, 7.026, 4.455], [1.692, 0.139, 4.475], [4.034, 1.448, 4.481], [2.51, 4.3, 5.332], [4.961, 8.584, 5.387], [0.016, 5.702, 5.877], [2.524, 1.466, 5.871], [3.453, 0.021, 6.575], [0.718, 7.24, 6.63], [3.347, 3.006, 6.736], [1.053, 4.327, 6.793], [3.323, 5.65, 6.858], [0.862, 1.31, 6.929], [2.441, 7.288, 7.299], [0.146, 2.898, 7.617], [2.663, 4.23, 8.18], [1.053, 0.21, 8.638], [1.66, 2.774, 9.107], [4.25, 3.642, 9.12], [2.07, 5.636, 9.298], [4.443, 0.382, 9.512], [3.332, 7.22, 10.194], [3.187, 2.0, 10.552], [0.821, 4.442, 10.669], [1.986, 0.086, 10.884], [2.802, 3.986, 11.557], [4.85, 6.279, 11.498], [0.881, 7.912, 12.593], [0.798, 2.437, 13.333], [3.449, 4.816, 13.388], [3.457, 0.747, 13.304], [0.984, 6.104, 15.106], [3.297, 2.312, 15.383], [0.858, 3.391, 16.24], [3.368, 7.895, 15.906], [3.363, 5.003, 16.695], [0.877, 0.528, 17.376], [3.386, 2.095, 18.405], [0.894, 6.262, 18.139], [0.904, 3.396, 19.629], [3.412, 7.822, 19.201], [0.904, 0.5, 20.481], [3.391, 4.982, 20.264]]}}, {"contact_face": "(111)", "contact_strains_percent": [-2.7, -2.7], "area_angstrom2": 43.0, "formula": "Ag12Ga35O61Y15", "electron_barrier_eV": -0.57, "hole_barrier_eV": 5.2, "interface_energy_J_per_m2": -5.45, "rough_electron_barriers_at_the_semiconductors_upper_and_lower_faces_from_the_field_in_its_middle_eV": [0.1, -1.25], "depth_of_the_deepest_atom_whose_bonding_differs_from_the_bulks_angstrom": 5.1, "k_mesh": [6, 4, 1], "largest_force_eV_per_angstrom": 0.053, "relaxation_settled": true, "thickest_mixed_layer_angstrom": 2.2, "contact_atoms": 27, "contact_atoms_over_3.6_angstrom_from_the_semiconductors": 14, "structure_from_the_learned_potential": {"lattice_angstrom": [[4.984, 0.0, 0.0], [0.0, 8.633, 0.0], [1.77, 1.233, 37.71]], "species": ["Ag", "Ag", "Ag", "Ag", "Y", "Y", "O", "O", "O", "O", "Y", "O", "Ga", "O", "Y", "Ga", "O", "Ga", "O", "O", "O", "O", "O", "Ga", "Ga", "Ga", "Ga", "O", "O", "O", "O", "O", "O", "Ga", "Ga", "Ga", "Ga", "O", "O", "O", "O", "O", "O", "Ga", "Ga", "Ga", "Ga", "O", "O", "O", "O", "O", "O", "Ga", "Ga", "Ga", "Ga", "O", "O", "O", "O", "O", "O", "Ga", "Ga", "Ga", "Ga", "O", "O", "O", "O", "O", "O", "Ga", "Ga", "Ga", "Ga", "O", "O", "O", "O", "O", "O", "Ga", "Ga", "Ga", "Ga", "O", "O", "O", "O", "O", "O", "Ga", "Ga", "Ga", "O", "Ga", "O", "O", "O", "Y", "Y", "Y", "O", "O", "O", "Y", "Ag", "Ag", "Y", "Ag", "Ag", "Y", "Y", "Ag", "Ag", "Y", "Y", "Ag", "Ag", "Y", "Y"], "cartesian_positions_angstrom": [[2.583, -0.014, -13.915], [0.062, 4.402, -13.888], [2.556, 2.904, -13.3], [0.057, 7.192, -12.997], [0.379, 3.858, -11.024], [2.876, 0.551, -10.974], [1.421, 7.865, -10.242], [4.498, 2.128, -10.019], [2.192, 4.27, -10.032], [3.908, 7.771, -9.774], [2.542, 6.32, -9.212], [4.511, 4.868, -9.114], [3.305, 3.223, -8.978], [2.242, 1.584, -8.89], [0.299, 0.296, -8.718], [0.068, 5.505, -7.431], [1.1, 7.077, -7.371], [2.55, 1.395, -7.047], [3.503, 2.98, -6.977], [3.318, 5.709, -6.848], [3.573, 8.534, -6.773], [1.1, 4.148, -6.786], [0.776, 1.246, -6.627], [0.087, 2.888, -5.835], [2.512, 7.159, -5.922], [4.956, 0.036, -5.267], [2.532, 4.359, -5.482], [1.75, 8.487, -4.59], [4.194, 1.594, -4.538], [1.595, 2.871, -4.559], [4.233, 4.208, -4.585], [1.721, 5.891, -4.606], [4.052, 7.184, -4.552], [2.492, 1.439, -3.657], [0.0, 5.755, -3.657], [0.0, 2.878, -3.064], [2.492, 7.194, -3.064], [0.757, 4.445, -2.24], [3.249, 2.75, -2.24], [0.979, 1.439, -2.24], [3.249, 0.128, -2.24], [0.757, 7.066, -2.24], [3.471, 5.755, -2.24], [2.492, 4.316, -1.417], [0.0, 0.0, -1.417], [2.492, 1.439, -0.823], [0.0, 5.755, -0.823], [4.228, 1.311, 0.0], [1.736, 3.006, 0.0], [4.005, 4.316, 0.0], [1.736, 5.627, 0.0], [4.228, 7.322, 0.0], [1.513, 8.633, 0.0], [0.0, 2.878, 0.823], [2.492, 7.194, 0.823], [2.492, 4.316, 1.417], [4.984, 8.633, 1.417], [3.249, 5.884, 2.24], [0.757, 4.188, 2.24], [3.471, 2.878, 2.24], [0.757, 1.567, 2.24], [3.249, 8.505, 2.24], [0.979, 7.194, 2.24], [0.0, 5.755, 3.064], [2.492, 1.439, 3.064], [0.0, 2.878, 3.657], [2.492, 7.194, 3.657], [1.737, 2.772, 4.528], [4.237, 4.428, 4.536], [1.513, 5.749, 4.527], [4.216, 7.054, 4.496], [1.739, 0.135, 4.493], [4.0, 1.456, 4.506], [2.502, 4.322, 5.322], [4.982, 8.634, 5.247], [-0.004, 5.722, 5.896], [2.485, 1.48, 5.885], [0.728, 7.302, 6.709], [3.456, 8.645, 6.713], [3.235, 5.621, 6.755], [0.772, 1.348, 6.75], [0.935, 4.313, 6.88], [3.25, 2.996, 6.872], [2.473, 7.189, 7.481], [0.015, 2.864, 7.722], [4.957, 8.616, 8.024], [2.453, 4.366, 8.175], [1.707, 8.516, 8.818], [4.407, 1.533, 9.011], [1.688, 5.948, 9.025], [3.944, 7.302, 9.039], [1.616, 2.909, 9.2], [4.048, 4.389, 9.204], [2.648, 1.396, 9.341], [0.005, 5.925, 9.847], [2.278, 7.406, 10.307], [2.629, 0.644, 11.128], [3.564, 4.099, 11.171], [0.63, 7.22, 11.246], [0.412, 4.589, 11.359], [3.096, 6.286, 11.604], [1.231, 2.516, 11.678], [4.137, 8.152, 12.552], [1.443, 5.633, 12.988], [0.06, 1.368, 13.099], [1.524, 3.569, 13.662], [4.808, 6.646, 14.013], [0.443, 2.3, 14.937], [2.144, 8.488, 15.634], [2.959, 3.858, 15.949], [4.518, 6.707, 16.086], [4.238, 0.993, 17.415], [1.937, 5.752, 17.709], [4.456, 3.862, 18.487], [1.774, 8.629, 18.575], [1.876, 2.728, 20.173], [4.34, 6.846, 19.304], [1.871, 5.672, 20.714], [4.333, 1.129, 20.734], [4.367, 4.097, 21.531], [1.848, 8.508, 21.857], [4.341, 6.994, 23.121], [1.86, 2.73, 23.213]]}, "structure_relaxed_in_r2scan": {"lattice_angstrom": [[4.984, 0.0, 0.0], [0.0, 8.633, 0.0], [1.728, 1.284, 37.713]], "species": ["Ag", "Ag", "Ag", "Ag", "Y", "Y", "O", "O", "O", "O", "Y", "O", "Ga", "O", "Y", "Ga", "O", "Ga", "O", "O", "O", "O", "O", "Ga", "Ga", "Ga", "Ga", "O", "O", "O", "O", "O", "O", "Ga", "Ga", "Ga", "Ga", "O", "O", "O", "O", "O", "O", "Ga", "Ga", "Ga", "Ga", "O", "O", "O", "O", "O", "O", "Ga", "Ga", "Ga", "Ga", "O", "O", "O", "O", "O", "O", "Ga", "Ga", "Ga", "Ga", "O", "O", "O", "O", "O", "O", "Ga", "Ga", "Ga", "Ga", "O", "O", "O", "O", "O", "O", "Ga", "Ga", "Ga", "Ga", "O", "O", "O", "O", "O", "O", "Ga", "Ga", "Ga", "O", "Ga", "O", "O", "O", "Y", "Y", "Y", "O", "O", "O", "Y", "Ag", "Ag", "Y", "Ag", "Ag", "Y", "Y", "Ag", "Ag", "Y", "Y", "Ag", "Ag", "Y", "Y"], "cartesian_positions_angstrom": [[2.597, -0.046, -13.982], [0.075, 4.342, -13.984], [2.553, 2.844, -13.268], [0.02, 7.14, -13.011], [0.39, 3.86, -11.075], [2.918, 0.524, -11.009], [1.432, 7.887, -10.25], [4.504, 2.129, -10.045], [2.176, 4.261, -10.028], [3.912, 7.769, -9.719], [2.525, 6.32, -9.237], [4.506, 4.859, -9.117], [3.317, 3.223, -9.006], [2.263, 1.585, -8.888], [0.317, 0.317, -8.741], [0.056, 5.511, -7.448], [1.111, 7.072, -7.405], [2.558, 1.402, -7.055], [3.502, 2.986, -6.968], [3.324, 5.708, -6.812], [3.574, 8.54, -6.738], [1.086, 4.175, -6.754], [0.784, 1.259, -6.613], [0.087, 2.894, -5.835], [2.496, 7.163, -5.928], [4.947, 0.041, -5.268], [2.536, 4.366, -5.49], [1.737, 8.482, -4.55], [4.208, 1.594, -4.498], [1.588, 2.886, -4.524], [4.227, 4.199, -4.548], [1.724, 5.894, -4.58], [4.04, 7.191, -4.508], [2.492, 1.439, -3.657], [0.0, 5.755, -3.657], [0.0, 2.878, -3.064], [2.492, 7.194, -3.064], [0.757, 4.445, -2.24], [3.249, 2.75, -2.24], [0.979, 1.439, -2.24], [3.249, 0.128, -2.24], [0.757, 7.066, -2.24], [3.471, 5.755, -2.24], [2.492, 4.316, -1.417], [0.0, 0.0, -1.417], [2.492, 1.439, -0.823], [0.0, 5.755, -0.823], [4.228, 1.311, 0.0], [1.736, 3.006, 0.0], [4.005, 4.316, 0.0], [1.736, 5.627, 0.0], [4.228, 7.322, 0.0], [1.513, 8.633, 0.0], [0.0, 2.878, 0.823], [2.492, 7.194, 0.823], [2.492, 4.316, 1.417], [4.984, 8.633, 1.417], [3.249, 5.884, 2.24], [0.757, 4.188, 2.24], [3.471, 2.878, 2.24], [0.757, 1.567, 2.24], [3.249, 8.505, 2.24], [0.979, 7.194, 2.24], [0.0, 5.755, 3.064], [2.492, 1.439, 3.064], [0.0, 2.878, 3.657], [2.492, 7.194, 3.657], [1.742, 2.773, 4.504], [4.236, 4.441, 4.51], [1.514, 5.744, 4.504], [4.226, 7.063, 4.472], [1.735, 0.14, 4.47], [3.998, 1.455, 4.481], [2.506, 4.32, 5.336], [4.984, 8.645, 5.262], [-0.001, 5.736, 5.904], [2.487, 1.487, 5.901], [0.738, 7.324, 6.682], [3.459, 8.645, 6.684], [3.234, 5.642, 6.723], [0.762, 1.36, 6.718], [0.945, 4.322, 6.839], [3.263, 3.024, 6.816], [2.48, 7.2, 7.506], [0.018, 2.892, 7.743], [4.961, 8.625, 8.033], [2.45, 4.393, 8.177], [1.714, 8.542, 8.803], [4.378, 1.541, 8.969], [1.672, 5.974, 8.978], [3.95, 7.301, 9.001], [1.603, 2.917, 9.122], [4.063, 4.398, 9.154], [2.64, 1.422, 9.393], [0.01, 5.941, 9.898], [2.277, 7.43, 10.326], [2.634, 0.632, 11.123], [3.563, 4.123, 11.141], [0.642, 7.222, 11.243], [0.43, 4.568, 11.33], [3.138, 6.214, 11.493], [1.209, 2.494, 11.751], [4.125, 8.1, 12.666], [1.491, 5.606, 13.039], [-0.005, 1.354, 13.079], [1.527, 3.53, 13.621], [4.746, 6.457, 13.956], [0.448, 2.268, 14.962], [2.122, 8.385, 15.488], [2.966, 3.618, 16.174], [4.469, 6.585, 16.042], [4.18, 0.959, 17.311], [1.92, 5.729, 17.669], [4.501, 3.824, 18.56], [1.735, 8.68, 18.47], [1.916, 2.742, 20.162], [4.32, 6.868, 19.143], [1.861, 5.761, 20.656], [4.332, 1.045, 20.707], [4.372, 4.087, 21.587], [1.87, 8.531, 21.9], [4.323, 7.001, 23.202], [1.841, 2.746, 23.182]]}}, {"contact_face": "(100)", "contact_strains_percent": [1.1, -2.7], "area_angstrom2": 64.5, "formula": "Ag15Ga58O99Y22", "electron_barrier_eV": -0.26, "hole_barrier_eV": 4.88, "interface_energy_J_per_m2": -4.92, "rough_electron_barriers_at_the_semiconductors_upper_and_lower_faces_from_the_field_in_its_middle_eV": [0.38, -0.89], "k_mesh": [6, 2, 1], "largest_force_eV_per_angstrom": 0.037, "relaxation_settled": true, "thickest_mixed_layer_angstrom": 1.8, "contact_atoms": 37, "contact_atoms_over_3.6_angstrom_from_the_semiconductors": 20, "structure_from_the_learned_potential": {"lattice_angstrom": [[4.984, 0.0, 0.0], [-2.492, 12.95, 0.0], [-0.512, 4.336, 37.539]], "species": ["Ag", "Ag", "Ag", "Ag", "Ag", "Y", "Y", "Y", "O", "Y", "O", "O", "O", "O", "O", "O", "O", "Y", "O", "Y", "Ga", "Ga", "Ga", "Ga", "O", "Ga", "O", "O", "O", "O", "O", "O", "O", "O", "Ga", "Ga", "Ga", "Ga", "Ga", "Ga", "O", "O", "O", "O", "O", "O", "O", "O", "O", "Ga", "Ga", "Ga", "Ga", "Ga", "Ga", "O", "O", "O", "O", "O", "O", "O", "O", "O", "Ga", "Ga", "Ga", "Ga", "Ga", "Ga", "O", "O", "O", "O", "O", "O", "O", "O", "O", "Ga", "Ga", "Ga", "Ga", "Ga", "Ga", "O", "O", "O", "O", "O", "O", "O", "O", "O", "Ga", "Ga", "Ga", "Ga", "Ga", "Ga", "O", "O", "O", "O", "O", "O", "O", "O", "O", "Ga", "Ga", "Ga", "Ga", "Ga", "Ga", "O", "O", "O", "O", "O", "O", "O", "O", "O", "Ga", "Ga", "Ga", "Ga", "Ga", "Ga", "O", "O", "O", "O", "O", "O", "O", "O", "O", "Ga", "Ga", "Ga", "Ga", "Ga", "Ga", "O", "O", "O", "O", "O", "O", "O", "O", "O", "Ga", "Ga", "Ga", "Ga", "Ga", "Y", "O", "O", "O", "O", "O", "O", "O", "O", "O", "Y", "Y", "Y", "Y", "Y", "Ag", "Ag", "Ag", "Ag", "Ag", "Y", "Y", "Y", "Y", "Y", "Ag", "Ag", "Ag", "Ag", "Ag", "Y", "Y", "Y", "Y", "Y"], "cartesian_positions_angstrom": [[2.695, 5.33, -15.621], [2.443, 10.223, -15.256], [0.238, 8.074, -15.314], [0.227, 2.705, -15.29], [2.721, 0.413, -14.994], [-0.233, 10.757, -13.304], [2.845, 3.225, -13.236], [2.792, 7.181, -13.12], [2.082, 5.066, -12.723], [0.155, 0.639, -12.567], [-1.491, 9.261, -12.197], [-0.44, 6.629, -12.122], [-1.313, 11.864, -11.628], [1.605, 2.064, -11.937], [1.012, 10.375, -11.503], [4.147, 2.923, -11.277], [3.53, 0.135, -11.239], [0.685, 5.188, -11.136], [1.91, 7.188, -11.092], [0.094, 8.432, -10.926], [2.717, 10.479, -10.793], [2.691, 1.634, -10.489], [0.177, 11.755, -10.153], [-0.06, 2.905, -9.522], [-0.856, 10.096, -9.459], [2.49, 7.216, -9.331], [-0.688, 7.268, -9.106], [1.843, 11.442, -9.155], [1.773, 0.259, -9.14], [1.77, 2.984, -9.341], [-0.768, 4.541, -9.032], [1.611, 8.82, -9.01], [1.551, 5.691, -8.967], [4.013, 1.451, -8.918], [-2.382, 12.938, -8.206], [2.538, 4.303, -8.092], [-0.059, 8.73, -7.99], [2.391, 10.146, -7.696], [0.034, 5.747, -7.628], [2.558, 1.351, -7.518], [-1.618, 8.691, -6.873], [-1.693, 11.624, -6.877], [3.272, 5.692, -6.813], [0.742, 7.335, -6.778], [0.722, 9.995, -6.778], [1.03, 12.882, -6.777], [3.263, 2.989, -6.809], [0.792, 1.342, -6.841], [0.988, 4.287, -6.791], [2.49, 7.21, -5.899], [-0.026, 11.516, -5.889], [0.017, 2.875, -5.891], [2.485, 4.322, -5.28], [0.018, 8.632, -5.222], [4.961, -0.013, -5.314], [-0.752, 4.2, -4.546], [1.725, 5.896, -4.539], [-0.983, 7.195, -4.542], [1.758, 8.514, -4.534], [-0.776, 10.199, -4.541], [1.513, 11.492, -4.53], [-0.766, 12.83, -4.562], [4.217, 1.568, -4.555], [1.518, 2.866, -4.53], [0.0, 5.755, -3.657], [2.492, 10.072, -3.657], [2.492, 1.439, -3.657], [2.492, 7.194, -3.064], [0.0, 11.511, -3.064], [0.0, 2.878, -3.064], [3.249, 8.761, -2.24], [0.757, 7.066, -2.24], [3.471, 5.755, -2.24], [3.249, 0.128, -2.24], [-1.736, 11.382, -2.24], [0.979, 10.072, -2.24], [0.757, 4.445, -2.24], [3.249, 2.75, -2.24], [0.979, 1.439, -2.24], [0.0, 8.633, -1.417], [0.0, 0.0, -1.417], [2.492, 4.316, -1.417], [0.0, 5.755, -0.823], [2.492, 10.072, -0.823], [2.492, 1.439, -0.823], [1.736, 5.627, 0.0], [-0.757, 7.322, 0.0], [1.513, 8.633, 0.0], [-0.757, 9.944, 0.0], [1.736, 11.639, 0.0], [-0.979, 12.95, 0.0], [4.228, 1.311, 0.0], [1.736, 3.006, 0.0], [4.005, 4.316, 0.0], [2.492, 7.194, 0.823], [0.0, 11.511, 0.823], [0.0, 2.878, 0.823], [0.0, 8.633, 1.417], [2.492, 12.95, 1.417], [2.492, 4.316, 1.417], [0.757, 10.2, 2.24], [3.249, 8.505, 2.24], [0.979, 7.194, 2.24], [0.757, 1.567, 2.24], [0.757, 12.821, 2.24], [-1.513, 11.511, 2.24], [3.249, 5.884, 2.24], [0.757, 4.188, 2.24], [3.471, 2.878, 2.24], [2.492, 10.072, 3.064], [2.492, 1.439, 3.064], [0.0, 5.755, 3.064], [2.492, 7.194, 3.657], [0.0, 11.511, 3.657], [0.0, 2.878, 3.657], [-0.745, 7.057, 4.514], [1.719, 8.753, 4.511], [-0.984, 10.084, 4.503], [1.713, 11.376, 4.501], [1.722, 0.141, 4.509], [3.999, 1.452, 4.51], [1.738, 2.758, 4.51], [-0.712, 4.434, 4.5], [1.531, 5.754, 4.531], [-0.02, 8.636, 5.327], [2.465, 12.945, 5.257], [2.544, 4.314, 5.241], [2.467, 10.052, 5.887], [2.445, 1.453, 5.895], [0.076, 5.773, 5.93], [3.308, 5.592, 6.684], [-1.525, 8.647, 6.725], [-1.775, 11.658, 6.707], [3.432, 0.014, 6.736], [0.749, 9.947, 6.783], [3.228, 2.984, 6.783], [0.793, 7.339, 6.835], [0.967, 4.294, 6.834], [0.747, 1.383, 6.821], [2.574, 7.132, 7.535], [-0.044, 11.501, 7.489], [-0.061, 2.926, 7.679], [2.549, 4.35, 8.021], [2.461, 12.953, 8.05], [-0.051, 8.669, 8.22], [1.903, 5.847, 8.971], [-0.817, 12.83, 8.924], [-1.144, 7.398, 9.007], [4.267, 1.508, 9.036], [-0.831, 10.282, 9.02], [1.503, 11.624, 9.03], [4.099, 3.993, 9.204], [1.539, 8.786, 9.271], [1.56, 2.892, 9.377], [2.53, 1.34, 9.646], [2.452, 10.268, 9.966], [2.403, 7.475, 10.228], [-0.037, 11.627, 10.28], [-0.034, 2.663, 10.57], [2.455, 4.723, 10.823], [2.957, 0.331, 11.234], [1.291, 6.604, 11.467], [-1.483, 11.169, 11.393], [1.082, 10.576, 11.447], [0.535, 1.127, 11.552], [3.187, 8.487, 11.686], [3.556, 3.017, 11.811], [1.044, 3.624, 12.021], [3.607, 5.713, 12.416], [2.088, 12.403, 12.465], [-0.417, 9.688, 12.686], [2.102, 1.814, 12.815], [2.308, 7.122, 13.205], [-0.363, 4.284, 13.429], [-0.339, 12.252, 14.934], [2.122, 9.716, 15.012], [-0.378, 1.738, 15.142], [-0.21, 6.949, 15.29], [2.117, 4.541, 15.424], [2.13, 1.843, 16.797], [2.149, 12.198, 16.677], [2.208, 7.103, 16.951], [-0.337, 4.42, 17.136], [-0.341, 9.639, 16.699], [-0.389, 1.781, 18.652], [-0.328, 12.218, 18.548], [-0.286, 7.017, 18.776], [2.162, 4.474, 18.858], [2.15, 9.72, 18.559], [2.082, 1.903, 20.499], [2.165, 12.243, 20.42], [2.206, 7.017, 20.524], [-0.318, 4.378, 20.925], [-0.324, 9.654, 20.39]]}, "structure_relaxed_in_r2scan": {"lattice_angstrom": [[4.984, 0.0, 0.0], [-2.492, 12.95, 0.0], [-0.489, 4.433, 37.403]], "species": ["Ag", "Ag", "Ag", "Ag", "Ag", "Y", "Y", "Y", "O", "Y", "O", "O", "O", "O", "O", "O", "O", "Y", "O", "Y", "Ga", "Ga", "Ga", "Ga", "O", "Ga", "O", "O", "O", "O", "O", "O", "O", "O", "Ga", "Ga", "Ga", "Ga", "Ga", "Ga", "O", "O", "O", "O", "O", "O", "O", "O", "O", "Ga", "Ga", "Ga", "Ga", "Ga", "Ga", "O", "O", "O", "O", "O", "O", "O", "O", "O", "Ga", "Ga", "Ga", "Ga", "Ga", "Ga", "O", "O", "O", "O", "O", "O", "O", "O", "O", "Ga", "Ga", "Ga", "Ga", "Ga", "Ga", "O", "O", "O", "O", "O", "O", "O", "O", "O", "Ga", "Ga", "Ga", "Ga", "Ga", "Ga", "O", "O", "O", "O", "O", "O", "O", "O", "O", "Ga", "Ga", "Ga", "Ga", "Ga", "Ga", "O", "O", "O", "O", "O", "O", "O", "O", "O", "Ga", "Ga", "Ga", "Ga", "Ga", "Ga", "O", "O", "O", "O", "O", "O", "O", "O", "O", "Ga", "Ga", "Ga", "Ga", "Ga", "Ga", "O", "O", "O", "O", "O", "O", "O", "O", "O", "Ga", "Ga", "Ga", "Ga", "Ga", "Y", "O", "O", "O", "O", "O", "O", "O", "O", "O", "Y", "Y", "Y", "Y", "Y", "Ag", "Ag", "Ag", "Ag", "Ag", "Y", "Y", "Y", "Y", "Y", "Ag", "Ag", "Ag", "Ag", "Ag", "Y", "Y", "Y", "Y", "Y"], "cartesian_positions_angstrom": [[2.674, 5.269, -15.588], [2.412, 10.072, -15.178], [0.195, 8.066, -15.26], [0.225, 2.618, -15.215], [2.702, 0.415, -14.885], [-0.228, 10.732, -13.366], [2.798, 3.203, -13.299], [2.789, 7.199, -13.178], [2.09, 5.08, -12.766], [0.207, 0.631, -12.565], [-1.508, 9.258, -12.156], [-0.458, 6.636, -12.113], [-1.276, 11.86, -11.56], [1.577, 2.129, -11.851], [1.0, 10.401, -11.451], [4.128, 2.989, -11.215], [3.568, 0.186, -11.209], [0.672, 5.166, -11.234], [1.898, 7.163, -11.108], [0.101, 8.423, -10.944], [2.731, 10.462, -10.807], [2.74, 1.687, -10.488], [0.196, 11.775, -10.186], [-0.021, 2.913, -9.511], [-0.883, 10.059, -9.384], [2.489, 7.188, -9.375], [-0.694, 7.251, -9.08], [1.839, 11.442, -9.127], [1.797, 0.24, -9.099], [1.797, 2.902, -9.197], [-0.756, 4.517, -8.96], [1.619, 8.788, -8.984], [1.563, 5.66, -8.968], [4.051, 1.469, -8.877], [-2.372, 12.932, -8.217], [2.546, 4.304, -8.067], [-0.067, 8.749, -8.014], [2.409, 10.135, -7.727], [0.038, 5.759, -7.652], [2.554, 1.362, -7.545], [-1.589, 8.706, -6.817], [-1.703, 11.623, -6.845], [3.28, 5.685, -6.767], [0.738, 7.334, -6.752], [0.738, 9.99, -6.766], [1.019, 12.905, -6.742], [3.253, 2.988, -6.748], [0.8, 1.325, -6.784], [0.994, 4.309, -6.742], [2.487, 7.216, -5.907], [-0.019, 11.52, -5.904], [0.019, 2.875, -5.896], [2.489, 4.325, -5.283], [0.009, 8.635, -5.258], [4.969, -0.007, -5.332], [-0.755, 4.195, -4.502], [1.733, 5.897, -4.499], [-0.986, 7.206, -4.503], [1.744, 8.511, -4.504], [-0.764, 10.202, -4.507], [1.516, 11.501, -4.501], [-0.766, 12.82, -4.519], [4.227, 1.568, -4.512], [1.514, 2.878, -4.49], [0.0, 5.755, -3.657], [2.492, 10.072, -3.657], [2.492, 1.439, -3.657], [2.492, 7.194, -3.064], [0.0, 11.511, -3.064], [0.0, 2.878, -3.064], [3.249, 8.761, -2.24], [0.757, 7.066, -2.24], [3.471, 5.755, -2.24], [3.249, 0.128, -2.24], [-1.736, 11.382, -2.24], [0.979, 10.072, -2.24], [0.757, 4.445, -2.24], [3.249, 2.75, -2.24], [0.979, 1.439, -2.24], [0.0, 8.633, -1.417], [0.0, 0.0, -1.417], [2.492, 4.316, -1.417], [0.0, 5.755, -0.823], [2.492, 10.072, -0.823], [2.492, 1.439, -0.823], [1.736, 5.627, 0.0], [-0.757, 7.322, 0.0], [1.513, 8.633, 0.0], [-0.757, 9.944, 0.0], [1.736, 11.639, 0.0], [-0.979, 12.95, 0.0], [4.228, 1.311, 0.0], [1.736, 3.006, 0.0], [4.005, 4.316, 0.0], [2.492, 7.194, 0.823], [0.0, 11.511, 0.823], [0.0, 2.878, 0.823], [0.0, 8.633, 1.417], [2.492, 12.95, 1.417], [2.492, 4.316, 1.417], [0.757, 10.2, 2.24], [3.249, 8.505, 2.24], [0.979, 7.194, 2.24], [0.757, 1.567, 2.24], [0.757, 12.821, 2.24], [-1.513, 11.511, 2.24], [3.249, 5.884, 2.24], [0.757, 4.188, 2.24], [3.471, 2.878, 2.24], [2.492, 10.072, 3.064], [2.492, 1.439, 3.064], [0.0, 5.755, 3.064], [2.492, 7.194, 3.657], [0.0, 11.511, 3.657], [0.0, 2.878, 3.657], [-0.742, 7.062, 4.483], [1.718, 8.758, 4.484], [-0.984, 10.078, 4.478], [1.723, 11.38, 4.476], [1.718, 0.14, 4.485], [4.0, 1.441, 4.48], [1.74, 2.751, 4.481], [-0.726, 4.435, 4.465], [1.524, 5.747, 4.502], [-0.017, 8.632, 5.345], [2.467, 12.948, 5.287], [2.537, 4.307, 5.256], [2.47, 10.055, 5.902], [2.448, 1.443, 5.906], [0.074, 5.766, 5.942], [3.302, 5.594, 6.649], [-1.528, 8.638, 6.7], [-1.767, 11.654, 6.694], [3.44, -0.002, 6.706], [0.74, 9.949, 6.748], [3.238, 2.988, 6.732], [0.794, 7.339, 6.792], [0.974, 4.278, 6.782], [0.734, 1.368, 6.783], [2.568, 7.123, 7.547], [-0.039, 11.498, 7.519], [-0.057, 2.92, 7.693], [2.546, 4.331, 8.021], [2.457, 12.95, 8.087], [-0.043, 8.675, 8.247], [1.902, 5.844, 8.92], [-0.801, 12.839, 8.898], [-1.122, 7.377, 8.978], [4.217, 1.512, 8.995], [-0.824, 10.277, 9.0], [1.505, 11.588, 8.997], [4.103, 4.01, 9.137], [1.592, 8.764, 9.199], [1.541, 2.896, 9.273], [2.492, 1.354, 9.717], [2.452, 10.243, 10.024], [2.452, 7.487, 10.234], [-0.027, 11.632, 10.291], [-0.047, 2.67, 10.559], [2.416, 4.737, 10.827], [3.008, 0.313, 11.214], [1.324, 6.633, 11.428], [-1.495, 11.201, 11.354], [1.071, 10.559, 11.424], [0.617, 1.122, 11.416], [3.204, 8.552, 11.617], [3.483, 2.971, 11.698], [0.972, 3.638, 11.963], [3.605, 5.695, 12.366], [2.111, 12.427, 12.485], [-0.426, 9.731, 12.742], [2.072, 1.831, 12.835], [2.339, 7.133, 13.211], [-0.383, 4.299, 13.462], [-0.355, 12.238, 14.841], [2.1, 9.71, 14.966], [-0.388, 1.725, 15.046], [-0.195, 6.946, 15.246], [2.098, 4.602, 15.375], [2.12, 1.868, 16.656], [2.138, 12.203, 16.569], [2.212, 7.131, 16.905], [-0.351, 4.416, 17.121], [-0.36, 9.649, 16.637], [-0.404, 1.707, 18.496], [-0.331, 12.251, 18.474], [-0.274, 7.023, 18.73], [2.146, 4.531, 18.784], [2.137, 9.755, 18.485], [2.088, 1.922, 20.364], [2.165, 12.266, 20.331], [2.218, 7.021, 20.444], [-0.311, 4.352, 20.988], [-0.329, 9.662, 20.386]]}}], "notes_on_the_results": {"notes": ["in cells 1, 2 and 3 one or more of the contact's atoms have at least four O neighbours, as in their oxide, which the mixed layer's thickness can miss; the barrier is that of this reacted interface", "in cells 1, 2 and 3 the two interfaces together hold much more O than the semiconductor's formula gives, as the search could add and remove atoms; a real contact with less O to draw on could have another barrier", "at electron barriers under 0.27 eV the Fermi level is inside r²SCAN's own conduction band, whose electrons may hold the barrier up", "in all of its cells the two crystals have mixed, so the interface isn't abrupt: the barrier there is that of the mixed layer found, and not of the contact's own crystal and face, and the interface energy includes the heat of that reaction, as far as this thin cell and short search let it go", "the search could add or remove atoms at the chemical potentials given, as if from a reservoir, and the interface energy includes what that gained; had the two crystals been their only source, with pure elements left over, the same cells would give −2.42 J/m², or less if those elements reacted in turn"]}, "run_times": ["structure search with the learned potential PET-MAD, 3 runs (123 to 194 atoms): 614 to 856 s each on 16 vCPUs (AMD EPYC).", "r²SCAN relaxation in our DFT code, 3 runs (123 to 194 atoms): 194 to 565 s each on 16 vCPUs (Intel Xeon).", "r²SCAN single point in our DFT code (124 atoms): 529 s on 16 vCPUs (Intel Xeon).", "r²SCAN single point in our DFT code, 2 runs (123 to 194 atoms): 236 to 297 s each on 16 vCPUs (Intel Xeon)."]}